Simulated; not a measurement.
{"formula": "Na2Fe(AsO4)(CO3)", "space_group": "P2_1/m", "property": "band gap", "method": {"name": "HSE06, without phonons or spin–orbit coupling", "program": "dft", "known_error": "In our tests on 44 magnetic insulators of 3d metals, HSE06 missed the measured gap, mostly an edge of absorption, by 0.7 eV on average, and was usually too wide."}, "notes": ["Whether the gap is direct is judged in the zone of the magnetic cell, which is twice as large as the crystal's primitive cell and folds its bands.", "Excitations within a partly filled d shell can absorb light far below this gap.", "The remaining notes are on the crystal's structure and ground state.", "r²SCAN+U can choose the wrong magnetic order, or give one to a crystal that really has none."], "values": {"band_gap_eV": 3.52, "gap_type": "indirect", "least_direct_gap_eV": 3.56, "sizes_of_the_largest_moments_within_atomic_spheres_μB": {"Fe": 4.04}}, "structure": {"cell": {"a": 5.265, "b": 6.707, "c": 8.993, "beta": 91.25}, "sites": [["Na", "4f", 0.2314, 0.0016, 0.2835], ["Fe", "2e", 0.788, 0.25, 0.148], ["C", "2e", 0.7221, 0.25, 0.4227], ["As", "2e", 0.2862, 0.25, 0.9248], ["O", "2e", 0.1548, 0.25, 0.0946], ["O", "2e", 0.5392, 0.25, 0.3211], ["O", "2e", 0.6085, 0.25, 0.9513], ["O", "2e", 0.6799, 0.25, 0.5585], ["O", "2e", 0.9476, 0.25, 0.3672], ["O", "4f", 0.1964, 0.048, 0.8274]], "relaxed_in": "r²SCAN+U (U = 2.5 eV on Fe)", "starting_structure": "a calculated one from the Materials Project"}, "ground_state": {"method": "r²SCAN+U", "program": "dft", "energy_above_hull_meV_per_atom": 13, "band_gap_eV": 2.43, "magnetic_order": "antiferromagnetic"}, "run_times": {"this_property": ["HSE06 single point with band energies (48 atoms, 12 k-points, bands at 4 k-points, spin-polarised): 78 s on 32 vCPUs (Intel Xeon)."]}}